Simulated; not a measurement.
{"formula": "Co3MnSe4", "space_group": "P-43m", "property": "lattice thermal conductivity", "of": {"temperature_K": 300}, "method": {"name": "the phonons' Boltzmann equation with three-phonon, four-phonon and isotope scattering but none by spins, and wave-like tunnelling between branches, on forces from r²SCAN", "program": "The DFT code, phono3py 4.13 and FourPhonon 1.3, with our own scripts for the force constants", "known_error": "In our test of r²SCAN near 300 K on 44 crystals that are bonded in three dimensions, it lay typically 13% above single crystals' measured values and 50% above polycrystals', and one in ten was off by a factor of 2. None of those was a metal or a magnet, or held hydrogen."}, "notes": ["The crystal is taken as perfectly ordered, and any mixing of its elements on one kind of site, as in a solid solution, would usually lower the conductivity, and greatly if their masses differ widely.", "The conductivity is a mean over directions, for the perfect lattice as it is at 0 K, whether or not that survives to this temperature.", "The force constants were fitted to the forces in 40 randomly displaced supercells, without the long-range forces of Born charges, for which the crystal's gap in r²SCAN is too narrow.", "The strongest bonds set the cubic forces' share, which says little of a loosely held atom.", "The carriers' medians are weighted by the heat that each mode carries, and that of the free path needn't be the product of the other two. These medians follow whichever modes still carry the heat, so more scattering can raise them.", "Branches are counted from the lowest at each wavevector.", "The phonons' mesh has 1,331 wavevectors, and a listed mode's share of the heat is that of all its equivalent wavevectors together. The modes nearest Γ also stand for the longer waves that the mesh misses, so their shares, and those of the lowest frequencies, depend on the mesh.", "Tunnelling between branches is in the conductivity, and is left out of the shares of the heat and of the medians.", "The grains' walls are taken to scatter every phonon.", "The heat capacity and the diffusivity too are the vibrations' alone.", "Wavevectors q are in the reciprocal axes of the conventional cell.", "The remaining notes are on the crystal's structure and ground state.", "r²SCAN's large moments can open a gap in a chalcogenide or pnictide of Fe, Co or Ni that is really a metal, as FeSe is, though a real gap may also be over twice as wide.", "r²SCAN can choose the wrong magnetic order, or give one to a crystal that really has none."], "caution": "The crystal's structure or ground state is in some doubt; see the notes after the results.", "values": {"conductivity_W_per_m_K": 7.1, "isotopically_pure_conductivity_W_per_m_K": 7.2, "conductivity_in_100_nm_grains_W_per_m_K": 3.8, "frequency_below_which_heat_is_carried_in_100_nm_grains_cm-1": {"50%": 53, "90%": 146}, "percent_of_heat_by_the_lowest_three_branches_in_100_nm_grains": 74, "lattice_thermal_diffusivity_mm2_per_s": 3.9, "isochoric_heat_capacity_MJ_per_m3_K": 1.82, "heat_carriers": {"median_free_path_nm": 80, "median_speed_km_per_s": 1.9, "median_lifetime_ps": 32, "percent_of_heat_capacity_that_carries_half_the_heat": 1.1}, "frequency_below_which_heat_is_carried_cm-1": {"50%": 38, "90%": 107}, "percent_of_heat_by_frequency_cm-1": {"0 to 20": 26, "20 to 40": 24, "40 to 60": 28, "60 to 80": 10, "80 to 100": 1, "100 to 120": 3, "120 to 140": 1, "140 to 160": 2, "over 160": 4}, "percent_of_heat_by_branch": {"1": 23, "2": 32, "3": 30, "4": 2, "5": 1, "6": 1, "7 to 24": 11}, "modes_that_carry_the_most_heat": [{"branch": 3, "at": "q = (1/11, 0, 0)", "equivalent_wavevectors": 6, "frequency_cm-1": 19, "speed_km_per_s": 3.5, "lifetime_ps": 180, "percent_of_heat": 6.1}, {"branch": 2, "at": "q = (1/11, 0, 0)", "equivalent_wavevectors": 6, "frequency_cm-1": 12, "speed_km_per_s": 2.1, "lifetime_ps": 390, "percent_of_heat": 5.0}, {"branch": 1, "at": "q = (1/11, 0, 0)", "equivalent_wavevectors": 6, "frequency_cm-1": 12, "speed_km_per_s": 2.1, "lifetime_ps": 390, "percent_of_heat": 5.0}, {"branch": 3, "at": "q = (1/11, 1/11, 0)", "equivalent_wavevectors": 12, "frequency_cm-1": 27, "speed_km_per_s": 3.4, "lifetime_ps": 88, "percent_of_heat": 4.8}, {"branch": 2, "at": "q = (1/11, 1/11, 0)", "equivalent_wavevectors": 12, "frequency_cm-1": 17, "speed_km_per_s": 2.2, "lifetime_ps": 180, "percent_of_heat": 4.2}, {"branch": 1, "at": "q = (1/11, 1/11, 0)", "equivalent_wavevectors": 12, "frequency_cm-1": 15, "speed_km_per_s": 1.9, "lifetime_ps": 140, "percent_of_heat": 2.5}, {"branch": 3, "at": "q = (2/11, 1/11, 0)", "equivalent_wavevectors": 24, "frequency_cm-1": 42, "speed_km_per_s": 3.0, "lifetime_ps": 32, "percent_of_heat": 2.2}, {"branch": 2, "at": "q = (2/11, 1/11, 0)", "equivalent_wavevectors": 24, "frequency_cm-1": 26, "speed_km_per_s": 2.0, "lifetime_ps": 66, "percent_of_heat": 2.2}], "heat_capacity_weighted_anharmonic_linewidth_percent_of_frequency": 0.85, "cubic_forces_at_classical_thermal_displacements_percent_of_harmonic": 20, "four_phonon_percent_of_heat_carrying_phonons_scattering": 8, "tunnelling_percent_of_conductivity": 1}, "structure": {"cell": {"a": 5.556}, "sites": [["Co", "3c", 0, 0.5, 0.5], ["Mn", "1b", 0.5, 0.5, 0.5], ["Se", "4e", 0.244, 0.244, 0.244]], "relaxed_in": "r²SCAN", "starting_structure": "a calculated one from the Alexandria database"}, "ground_state": {"method": "r²SCAN", "program": "dft", "energy_above_hull_meV_per_atom": 66, "magnetic_order": "antiferromagnetic"}, "notes_on_the_results": {"notes": ["The forces are those of the antiferromagnetic state that was calculated, at 0 K. Its spins then have less symmetry than the crystal, so the fit averages the force constants over their domains, and misses the harmonic forces by 8.3%. Heat that the spins carry is left out, and so is their scattering of phonons. That scattering would lower the lattice's part, above all where the spins are disordered. In our test at 300 K, MnF₂, MnO and MnTe, and NiO and Fe₂O₃ with a U, came out at 0.7 to 1.4 times their measured conductivities, but Cr₂O₃ at 3.4 times.", "The conductivity would be 9% higher without four-phonon scattering, and 1% lower in the relaxation-time approximation.", "Our own correction for the longest sound waves, which phono3py's mesh samples poorly, gives 12% of the conductivity.", "By the fitted force constants, the lowest optical mode at Γ is 83 cm⁻¹, with 53% of its kinetic energy on Se and 47% on Co; and the lowest mode of the waves that double the cell, at M, is 44 cm⁻¹, with 59% of its kinetic energy on Se and 41% on Co. A mode can be low because its atoms are heavy, so these shares needn't show which atom is held most loosely.", "A separate calculation of its harmonic spectrum, by frozen waves, found no imaginary mode at its own wavevectors.", "The remaining notes are on the crystal's structure and ground state.", "In its magnetic order, a distortion strains the crystal by up to 1.8% and shifts atoms by up to 0.06 Å, which is averaged out in the structure that is given."]}, "run_times": {"this_property": ["Drawing of randomly displaced supercells: 1 s on 4 vCPUs (AMD EPYC).", "r²SCAN single point, 44 runs (spin-polarised): from 93 s (48 atoms, 18 k-points) to 10 min (80 atoms, 3×3×3 k-mesh) on 16 vCPUs, summing to 3.7 h.", "phono3py and FourPhonon, phonon Boltzmann transport with three-phonon scattering and randomly sampled four-phonon processes, after a fit of force constants to given forces (8 atoms, 1,331 three-phonon q-points): 58 s on 16 vCPUs (Intel Xeon).", "Together these used 59 vCPU-hours."]}}